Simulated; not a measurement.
{"formula": "TlAcI", "space_group": "P-3m1", "property": "one free layer's structure and bands, and the energy to peel it off the crystal", "method": {"name": "r²SCAN+rVV10, with HSE06 for the gap that is marked so", "program": "dft", "known_error": "In our tests its exfoliation energies lay within the wide scatter of measurements for three crystals and 35% under the one measurement for a fourth, the gaps of 11 monolayers were on average a fifth narrower than tunnelling spectra give on a substrate (which itself narrows them), and the ionisation energies of three dichalcogenides were within 0.15 eV of the usual values on a substrate, so that with the narrow gaps their affinities came out 0.4 to 0.6 eV too large, while wide-gap BN's ionisation energy was 1.5 eV too small. Those tests were all without HSE06."}, "notes": ["The layer's other figures leave out spin–orbit coupling.", "The shortest contact between the crystal's layers is I–I.", "The layer was relaxed with about 14 Å of vacuum between its images, keeping its symmetry, and wasn't tested for distortions or unstable vibrations. Its cell is converged to about 0.3% by its stress, with any steps made between relaxations in fixed cells.", "The space group and the ground state are the bulk crystal's, as are the sizes of the errors in the later notes, though their warnings about the method hold for the layer too.", "The remaining notes are on the crystal's structure and ground state.", "With spin–orbit coupling a gap in r²SCAN+rVV10 is usually too narrow, so it needn't be nearer the real one than the gap without."], "caution": "Some of these results are doubtful; see the notes after them.", "values": {"exfoliation_energy_meV_per_Å2": 11.6, "exfoliation_energy_meV_per_atom": 39, "layer_band_gap_eV": 0.67, "layer_gap_is_direct": null, "layer_least_direct_gap_eV": 0.73, "layer_least_direct_gap_at": "Γ", "layer_band_gap_hse06_eV": 0.8, "layer_band_gap_with_spin_orbit_eV": 0.53, "layer_ionisation_energy_eV": 4.04, "layer_electron_affinity_eV": 3.37, "layer_magnetic_order": "none", "layer_thickness_between_outermost_nuclei_Å": 8.62, "layer_strain_when_freed_percent": 0.0, "layer_spacing_in_the_crystal_Å": 11.82, "shortest_contact_between_layers_Å": 4.26}, "structure": {"free_layer": {"layer_group_in_its_standard_setting": "p-3m1", "cell": {"a": 4.813, "b": 4.813, "gamma": 120.0}, "columns": ["element", "x", "y", "height_Å"], "atoms": [["Tl", 0.3333, 0.6667, -0.541], ["Tl", 0.6667, 0.3333, 0.541], ["Ac", 0.0, 0.0, -2.285], ["Ac", 0.0, 0.0, 2.285], ["I", 0.6667, 0.3333, -4.311], ["I", 0.3333, 0.6667, 4.311]], "relaxed_in": "r²SCAN+rVV10"}, "bulk_crystal": {"cell": {"a": 4.813, "c": 11.821}, "sites": [["Tl", "2d", "1/3", "2/3", 0.0456], ["Ac", "2c", 0, 0, 0.193], ["I", "2d", "1/3", "2/3", 0.6364]], "relaxed_in": "r²SCAN+rVV10", "starting_structure": "a calculated one from the Open Quantum Materials Database"}}, "ground_state": {"method": "r²SCAN+rVV10", "program": "dft", "energy_above_hull_meV_per_atom": 0, "magnetic_order": "none"}, "notes_on_the_results": {"notes": ["The layer's gap comes out indirect, with its valence top at Γ and its conduction bottom at M, but by under 0.1 eV, too little for the method to settle.", "In HSE06, by the DFT code, at the same positions and without spin–orbit coupling, the layer's gap is 0.80 eV, indirect by 0.15 eV. The crystal's gap in HSE06 is 0.60 eV.", "In the DFT code's r²SCAN+rVV10, the layer's gap is 0.53 eV with spin–orbit coupling and 0.67 eV without. The gaps alone don't show whether it has inverted the bands.", "The remaining notes are on the crystal's structure and ground state.", "The crystal's relaxation began in space group C2/m with 6 atoms in the primitive cell, and ended within 0.03 Å of the higher symmetry of space group P-3m1.", "In r²SCAN+rVV10, a gap as narrow as this crystal's is often half the real one, or less."]}, "run_times": {"this_property": ["r²SCAN+rVV10 single point, 7 runs (6 atoms): from 54 s (49 k-points, cell with vacuum) to 1.9 min (196 k-points) on 4 vCPUs (Intel Xeon), summing to 8.7 min.", "r²SCAN+rVV10 single point (6 atoms, 196 k-points): 32 s on 16 vCPUs (Intel Xeon).", "r²SCAN+rVV10 relaxation in a fixed cell, 2 runs (6 atoms, 49 k-points, cell with vacuum): 2.1 min (4 steps) and 2.5 min (3 steps) on 4 vCPUs (Intel Xeon).", "r²SCAN+rVV10 single point with band energies, 4 runs (6 atoms, 49 k-points, cell with vacuum): from 51 s (bands at 13 k-points) to 2.0 min (bands at 39 k-points) on 4 vCPUs (Intel Xeon), summing to 5.3 min.", "HSE06 single point with band energies (6 atoms, 36 k-points, bands at 2 k-points, cell with vacuum): 33 s on 32 vCPUs (Intel Xeon).", "HSE06 single point with band energies (6 atoms, 72 k-points, bands at 1 k-point): 32 s on 16 vCPUs (Intel Xeon).", "r²SCAN+rVV10+SOC single point with band energies, 2 runs (6 atoms, 36 k-points, cell with vacuum): 67 s (bands at 9 k-points) and 13 min (with a search for the band edges over many further k-points) on 16 vCPUs (Intel Xeon).", "Together these used 5.6 vCPU-hours."]}}